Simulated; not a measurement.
{"formula": "Lu3Ru", "space_group": "Pnma", "property": "relaxed structure and formation energy", "method": {"name": "r²SCAN", "program": "dft", "known_error": "On alloys and other crystals with few anions or none in our tests, it missed measured formation enthalpies by 0.05 eV per atom and volumes by 1.5% on average. Its competing phases and elements may have used any of our builds. Put on one zero, their energies agreed within 0.13 meV per atom in nine of ten, but about one magnetic run in fifty ended in another state."}, "notes": ["A learned potential took the relaxation's first steps, and DFT finished it. No distortion of lower symmetry was looked for, except any that an order of spins or orbitals brings, so the crystal may be unstable against one.", "The hull is built from a list of measured and predicted phases of these elements, in the same method. Most of those were relaxed by a learned potential and then loosely by DFT, which in a few left the potential's cell as it was.", "In our tests the cohesive energies of 22 transition metals missed by 0.4 eV per atom on average, and a compound carries its elements' errors in proportion.", "The states at the Fermi level are averaged over about 0.1 eV.", "A label such as Lu1 counts that element's sites, in the structure's order.", "The formation energy is relative to hcp Lu (ferromagnetic in r²SCAN, unlike the real metal; the moments lower that metal by about 25 meV per Lu atom) and hcp Ru.", "Our list of phases has no other structure of this formula, so none was compared."], "structure": {"cell": {"a": 7.172, "b": 8.832, "c": 6.124}, "sites": [["Lu", "4c", 0.0405, 0.25, 0.1261], ["Lu", "8d", 0.1766, 0.0624, 0.668], ["Ru", "4c", 0.3853, 0.25, 0.9655]], "relaxed_in": "r²SCAN", "before_relaxation": {"source": "a calculated one from the Materials Project", "space_group": "Pnma", "cell": {"a": 7.22, "b": 8.913, "c": 6.136}, "sites": [["Lu", "4c", 0.0405, 0.25, 0.1313], ["Lu", "8d", 0.1766, 0.0632, 0.6666], ["Ru", "4c", 0.3841, 0.25, 0.9602]]}}, "values": {"formation_energy_eV_per_atom": -0.365, "energy_above_hull_meV_per_atom": 0, "cohesive_energy_eV_per_atom": 5.19, "band_gap_eV": 0.0, "states_at_fermi_level_per_eV_per_atom": 0.53, "unenhanced_sommerfeld_coefficient_mJ_per_K2_per_mol_of_atoms": 1.25, "density_g_per_cm3": 10.72, "volume_Å3_per_atom": 24.24, "magnetic_order": "none", "dimensions_of_bonding": 3, "is_polar": false, "nearest_neighbours_Å": {"Lu–Ru": 2.66}, "neighbours": {"Lu1": "2 Ru at 2.66 and 2.74 Å (136° apart) and 8 Lu at 3.40 to 3.58 Å", "Lu2": "3 Ru (1 at 2.79, 1 at 2.88 and 1 at 3.06 Å) and 8 Lu at 3.31 to 3.58 Å", "Ru": "8 Lu at 2.66 to 3.06 Å"}, "lowest_mixture_of_other_formulas": [{"formula": "Lu5Ru2", "space_group": "C2/c", "share_of_atoms": 0.875, "formation_energy_eV_per_atom": -0.395, "structure_is_from": "the Materials Project"}, {"formula": "Lu", "share_of_atoms": 0.125}], "energy_above_that_mixture_meV_per_atom": -20}, "notes_on_the_results": {"notes": ["The relaxed crystal is itself among the listed phases, one from the Materials Project, and the Materials Project or the COD lists a sample in its space group.", "No lower state came from starting with parallel spins."]}, "run_times": {"relaxation_and_ground_state": ["r²SCAN single point, 3 runs (16 atoms): from 16 s (90 k-points, light settings) to 1.9 min (90 k-points, spin-polarised, light settings) on 4 vCPUs (Intel Xeon), summing to 3.7 min.", "r²SCAN single point, 2 runs (16 atoms): 12 s (240 k-points) and 39 s (90 k-points, spin-polarised, light settings) on 16 vCPUs (Intel Xeon).", "r²SCAN relaxation (16 atoms, 96 k-points, 6 steps): 99 s on 4 vCPUs (Intel Xeon Platinum 8488C).", "r²SCAN single point with band energies (16 atoms, 120 k-points, bands at 138 k-points): 3 s on one H100 GPU.", "Together these used 35 vCPU-minutes and 3 s of an H100."]}}